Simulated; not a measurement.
{"formula": "BaMo0.5Zr0.5O3", "space_group": "P4/mmm", "property": "random alloy", "of": {"alloy": "BaMo1-xZrxO3", "x": 0.5}, "method": {"name": "r²SCAN+U (U = 2.7 eV on Mo) on a special quasirandom cell of 80 atoms, at 0 K and without the entropy of mixing; the gap is HSE06's without spin–orbit coupling, from that cell's highest filled level to its lowest empty one", "program": "Our DFT code, and icet 4.0 for the arrangement", "known_error": "In our one test on a magnet of a 4d or 5d metal HSE06's gap was about 2 eV wider than the measured one, and in 44 magnetic insulators of 3d metals it missed by 0.7 eV on average."}, "notes": ["The gap is that of one small arrangement, whose outermost levels may lie on a few atoms, so it can differ in a larger cell.", "HSE06 can hold up the moments of an open d shell, and open a false gap in a compound that is really a metal, or make a real gap far too wide.", "r²SCAN+U can choose the wrong magnetic order for an end member, or give one to a crystal that really has none.", "The distances are means over each shared site's 6 nearest atoms.", "In r²SCAN+U, our DFT code puts Mo₂O₃, of which our lists have no measured sample, 0.2 eV per Mo below a mixture of Mo and MoO₂, with the metal at its fitted energy. VASP, whose U acts on other orbitals, puts it 0.1 eV above. So the energy of a reaction in which trivalent Mo changes its valence is unsure by a few tenths of an eV per Mo, which can bear on the energy above the hull. The U also works against Mo–Mo bonds, and removes the pairs of MoO₂'s measured structure."], "values": {"band_gap_eV": 1.3, "mixing_energy_meV_per_atom": -7.4, "interaction_parameter_eV_per_shared_site": -0.148, "formation_energy_eV_per_atom": -3.161, "net_spin_moment_μB_per_atom": 0.0, "mean_sizes_of_spin_moments_in_atomic_spheres_μB": {"Mo": 1.06}, "density_g_per_cm3": 6.5, "volume_Å3_per_atom": 14.25, "volume_above_vegards_law_percent": 0.3, "mean_nearest_neighbour_distances_Å": {"Mo–O": 2.05, "Zr–O": 2.09}}, "structure": {"cell": {"a": 4.161, "c": 4.114}, "sites": [["Ba", "1a", 0, 0, 0], [{"Mo": 0.5, "Zr": 0.5}, "1d", 0.5, 0.5, 0.5], ["O", "1c", 0.5, 0.5, 0], ["O", "2e", 0, 0.5, 0.5]], "relaxed_in": "r²SCAN+U", "starting_structure": "one between the relaxed BaMoO3 and BaZrO3, both begun in the structure of BaMoO3, which is a calculated one from the Materials Project"}, "ground_state": {"method": "r²SCAN+U", "program": "our DFT code", "energy_above_hull_meV_per_atom": 2}, "notes_on_the_results": {"notes": ["By a learned potential, BaMoO3 would distort in this structure and gain 3 meV per atom. Its energy and volume leave that out, while the alloy's cell was free to distort, so the mixing energy may be too low, and the departure from Vegard's law may be the distortion's.", "Among measured and predicted phases the hull is of BaZrO3 (Pm-3m) and BaMoO3 (P4/mmm), and lies 9 meV per atom below the end members in this structure, from which the mixing energy is taken.", "The cell's spins were started in the antiferromagnetic order that was found for BaMoO3, with its ions' orbitals filled as in the end members. No other start was tried, so a lower state may exist, and a real alloy's spins may be disordered. The mixing energy is taken from each end member's own lowest state, which for BaZrO3 has no moments.", "The structure is the supercell's average, in BaMoO3's symmetry, and the atoms lie up to 0.08 Å from its sites. A learned potential took the relaxation's first steps, and DFT finished it.", "The formation energy is relative to bcc Ba, ω-Zr (not its usual form), Mo's fitted energy and O₂'s fitted energy."]}, "run_times": {"this_property": ["Our DFT code, r²SCAN+U single point, 35 runs: from 4 s (5 atoms, 128 k-points, spin-polarised) to 21 s (10 atoms, 648 k-points, spin-polarised) on 4 vCPUs (AMD EPYC), summing to 4.9 min.", "Our DFT code, r²SCAN+U single point, 2 runs (20 atoms, 128 k-points, spin-polarised, light settings): 9 to 18 s each on 16 vCPUs (AMD EPYC).", "Our DFT code, r²SCAN+U search for the lowest filling of the orbitals, 4 runs (spin-polarised, light settings): from 3 s to 82 s (both of those: 10 atoms, 16 k-points) on 4 vCPUs (AMD EPYC), summing to 2.4 min.", "Our DFT code, r²SCAN+U relaxation, 2 runs (5 atoms, spin-polarised): 11 s (9×9×9 k-mesh, 5 steps) and 18 s (588 k-points, 7 steps) on 4 vCPUs (AMD EPYC).", "Our DFT code, r²SCAN+U relaxation, 5 runs (10 atoms, spin-polarised): from 11 s (300 k-points, 9 steps) to 19 s (648 k-points, 4 steps) on 16 vCPUs (AMD EPYC), summing to 74 s.", "Our DFT code, r²SCAN+U single point, 5 runs (10 atoms, spin-polarised, light settings): from 6 s (6×6×6 k-mesh) to 33 s (128 k-points) on 4 vCPUs (AMD EPYC), summing to 79 s.", "Our DFT code, r²SCAN+U relaxation (10 atoms, 300 k-points, spin-polarised, 7 steps): 52 s on 16 vCPUs (AMD EPYC).", "Our DFT code, r²SCAN+U single point with band energies (10 atoms, 648 k-points, bands at 165 k-points, spin-polarised): 13 s on 16 vCPUs (AMD EPYC).", "The learned potential PET-MAD, first guess at the structure, which DFT may not use (10 atoms): 11 s on 4 vCPUs (AMD EPYC).", "Our DFT code, r²SCAN single point, 3 runs: from 4 s (5 atoms, 500 k-points) to 6 s (10 atoms, 250 k-points) on 4 vCPUs (AMD EPYC), summing to 15 s.", "Our DFT code, r²SCAN relaxation (10 atoms, 72 k-points, 5 steps): 11 s on 4 vCPUs (Intel Xeon).", "Our DFT code, r²SCAN single point with band energies, 2 runs (5 atoms, 500 k-points): 4 s (bands at 4 k-points) and 5 s (bands at 49 k-points) on 4 vCPUs (AMD EPYC).", "The learned potential PET-OMat, relaxations of the shaken end members, with the choice of their supercell (80 atoms): 34 s on 4 vCPUs (AMD EPYC).", "icet and the learned potential PET-OMat, search for a special quasirandom structure, and its relaxation to start DFT from (80 atoms): 29 s on 4 vCPUs (AMD EPYC).", "Our DFT code, r²SCAN+U relaxation, unconverged (80 atoms, 60 k-points, spin-polarised, 6 steps): 53 min on 16 vCPUs (AMD EPYC).", "Our DFT code, r²SCAN+U relaxation (80 atoms, 60 k-points, spin-polarised, 4 steps): 9.0 min on 16 vCPUs (AMD EPYC).", "Our DFT code, r²SCAN+U single point (80 atoms, 108 k-points, spin-polarised): 8.8 min on 16 vCPUs (AMD EPYC).", "Our DFT code, r²SCAN+U single point with band energies, 2 runs (80 atoms, 108 k-points, spin-polarised): 13 min (bands at 50 k-points) and 20 min (bands at 64 k-points) on 16 vCPUs (AMD EPYC).", "Our DFT code, HSE06 single point with band energies, 2 runs (80 atoms, 4 k-points, bands at 3 k-points, spin-polarised): 7.2 to 7.4 min each on 32 vCPUs (Intel Xeon).", "Our DFT code, PBEsol+U single point, 2 runs (80 atoms, 4 k-points, spin-polarised): 21 to 23 s each on 16 vCPUs.", "Our DFT code, PBEsol+U search for the lowest filling of the orbitals (80 atoms, 4 k-points, spin-polarised, light settings): 8.1 min on 16 vCPUs (AMD EPYC).", "Together these used 39 vCPU-hours.", "Its runs, timed or not, include those on its pure end members."]}}